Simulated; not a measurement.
{"formula": "Y2Ni2Au", "space_group": "Cmmm", "property": "plasma frequency and Fermi velocity", "method": {"name": "r²SCAN", "program": "The DFT code and BoltzTraP2 26.3.1", "known_error": "In our tests on 28 metals, its plasma frequencies missed the measured ones by 13% in the median and were mostly too high, most of all in the magnets Fe and FeSn, at 1.7 and 2.6 times the measured."}, "notes": ["BoltzTraP2 interpolated the bands from 961 irreducible k-points. The sums over the Fermi surface are at 300 K, without spin–orbit coupling. The plasma frequency is Drude's, unscreened. All electrons are taken to have one mean free path λ, which isn't calculated. Correlations that make electrons heavier are left out."], "structure": {"cell": {"a": 3.803, "b": 13.628, "c": 3.67}, "sites": [["Y", "4i", 0, 0.13, 0], ["Ni", "4j", 0, 0.3009, 0.5], ["Au", "2c", 0.5, 0, 0.5]], "relaxed_in": "r²SCAN", "starting_structure": "a calculated one from the Alexandria database"}, "values": {"plasma_frequency_eV": 4.51, "rms_fermi_velocity_1e5_m_per_s": 4.62, "resistivity_times_mean_free_path_1e-16_ohm_m2": 11.7, "lowest_plasma_frequency_eV": 4.36, "highest_plasma_frequency_eV": 4.71, "resistivity_times_mean_free_path_along_best_axis_1e-16_ohm_m2": 10.9, "resistivity_times_mean_free_path_along_worst_axis_1e-16_ohm_m2": 13.8}, "ground_state": {"method": "r²SCAN", "program": "dft", "energy_above_hull_meV_per_atom": 17, "magnetic_order": "none"}, "notes_on_the_results": {"notes": ["The plasma frequency is 4.71 eV along a, 4.45 along b and 4.36 along c, with a root mean square of 4.51. On their own k-mesh, these sums have 0.69 states per eV and atom at the Fermi level.", "The resistivity times λ is 10.9 × 10⁻¹⁶ Ω m² along a, 10.9 along b and 13.8 along c, with a harmonic mean of 11.7."]}, "run_times": {"this_property": ["r²SCAN single point with band energies, 4 runs (5 atoms, 448 k-points): from 19 s to 30 s (both of those: bands at 320 k-points) on 4 vCPUs (AMD EPYC), summing to 1.7 min.", "r²SCAN single point with band energies (5 atoms, 448 k-points, bands at 961 k-points): 17 s on 16 vCPUs (AMD EPYC).", "BoltzTraP2, band interpolation and Boltzmann transport, 3 runs (5 atoms): from 6 s (5 bands, 138 irreducible k-points) to 11 s (6 bands, 961 irreducible k-points) on 4 vCPUs (AMD EPYC), summing to 23 s.", "Together these used 13 vCPU-minutes."]}}